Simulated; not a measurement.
{"formula": "NaMg2(SeO3)2(OH)", "space_group": "Pnma", "property": "infrared spectrum", "method": {"name": "r²SCAN, from the harmonic vibrations at Γ and the Born charges", "program": "dft", "known_error": "In our tests of r²SCAN on 200 measured infrared and Raman lines of 41 crystals, half of the frequencies were within 1.6% and nine in ten within 7%, soft ones worst, but no intensity was compared with a measurement."}, "notes": ["By symmetry, the optical modes are 22Ag + 14B1g + 22B2g + 14B3g, seen in Raman spectra alone; 24B1u + 16B2u + 24B3u, seen in infrared spectra alone; and 17Au, seen in neither.", "Only a few kinds of bond are examined in naming a mode's motion, so it may also stretch others.", "The lines are at their harmonic, transverse frequencies. Stability away from Γ wasn't calculated. Intensities are areas, averaged over directions and for a mole of the formula as it's written. A relative one has the largest as 100, and is null where symmetry forbids the line. Brackets give the direction of the field that is absorbed. Only the main shares of the kinetic energy are given.", "Harmonic stretches of bonds to H lie several per cent above the real ones.", "The remaining notes are on the crystal's structure and ground state.", "The gap in r²SCAN is typically 20 to 30% too narrow, by our tests."], "values": {"infrared_active_lines": 64, "strongest_line_cm-1": 719, "its_intensity_km_per_mol": 1082, "total_intensity_km_per_mol": 5691, "highest_polar_longitudinal_frequency_cm-1": 3804, "lines": [{"frequency_cm-1": 31, "symmetry": "Au", "relative_intensity": null, "raman_active": false, "kinetic_energy": "Se 41%, O 38%, Mg 19%", "motion": "shifts SeO₃ groups"}, {"frequency_cm-1": 46, "symmetry": "Au", "relative_intensity": null, "raman_active": false, "kinetic_energy": "Se 53%, O 26%, Na 16%", "motion": "shifts SeO₃ groups"}, {"frequency_cm-1": 64, "symmetry": "B1g", "relative_intensity": null, "raman_active": true, "kinetic_energy": "Se 56%, O 24%, Na 17%", "motion": "shifts SeO₃ groups"}, {"frequency_cm-1": 67, "symmetry": "B3u (∥ a)", "relative_intensity": 0, "raman_active": false, "kinetic_energy": "Se 45%, O 33%, Mg 19%", "motion": "shifts SeO₃ groups"}, {"frequency_cm-1": 69, "symmetry": "B3g", "relative_intensity": null, "raman_active": true, "kinetic_energy": "Se 62%, O 26%", "motion": "shifts SeO₃ groups"}, {"frequency_cm-1": 76, "symmetry": "B2u (∥ b)", "relative_intensity": 0, "raman_active": false, "kinetic_energy": "Se 56%, O 32%", "motion": "shifts SeO₃ groups"}, {"frequency_cm-1": 85, "symmetry": "B2g", "relative_intensity": null, "raman_active": true, "kinetic_energy": "Se 53%, O 30%, Na 16%", "motion": "shifts SeO₃ groups"}, {"frequency_cm-1": 89, "symmetry": "B1u (∥ c)", "relative_intensity": 0, "raman_active": false, "kinetic_energy": "Se 58%, O 26%", "motion": "shifts SeO₃ groups"}, {"frequency_cm-1": 90, "symmetry": "B3u (∥ a)", "relative_intensity": 0, "raman_active": false, "kinetic_energy": "O 39%, Se 37%, Na 16%", "motion": "shifts SeO₃ groups"}, {"frequency_cm-1": 92, "symmetry": "Ag", "relative_intensity": null, "raman_active": true, "kinetic_energy": "Se 53%, O 31%", "motion": "shifts SeO₃ groups"}, {"frequency_cm-1": 105, "symmetry": "Ag", "relative_intensity": null, "raman_active": true, "kinetic_energy": "Se 51%, Na 24%, O 22%", "motion": "shifts SeO₃ groups"}, {"frequency_cm-1": 112, "symmetry": "B3g", "relative_intensity": null, "raman_active": true, "kinetic_energy": "Se 55%, O 34%", "motion": "shifts SeO₃ groups"}, {"frequency_cm-1": 116, "symmetry": "B1g", "relative_intensity": null, "raman_active": true, "kinetic_energy": "Se 62%, O 29%", "motion": "shifts SeO₃ groups"}, {"frequency_cm-1": 119, "symmetry": "Au", "relative_intensity": null, "raman_active": false, "kinetic_energy": "O 55%, Na 30%", "motion": "turns SeO₃ groups"}, {"frequency_cm-1": 122, "symmetry": "B2g", "relative_intensity": null, "raman_active": true, "kinetic_energy": "Se 57%, O 35%", "motion": "shifts SeO₃ groups"}, {"frequency_cm-1": 123, "symmetry": "B1g", "relative_intensity": null, "raman_active": true, "kinetic_energy": "O 49%, Na 36%"}, {"frequency_cm-1": 125, "symmetry": "Ag", "relative_intensity": null, "raman_active": true, "kinetic_energy": "Se 59%, O 31%", "motion": "shifts SeO₃ groups"}, {"frequency_cm-1": 125, "symmetry": "B3g", "relative_intensity": null, "raman_active": true, "kinetic_energy": "O 81%", "motion": "turns SeO₃ groups"}, {"frequency_cm-1": 126, "symmetry": "B1u (∥ c)", "relative_intensity": 0, "raman_active": false, "kinetic_energy": "Se 58%, O 24%", "motion": "shifts SeO₃ groups"}, {"frequency_cm-1": 135, "symmetry": "B1u (∥ c)", "relative_intensity": 0, "raman_active": false, "kinetic_energy": "Se 59%, O 25%", "motion": "shifts SeO₃ groups"}, {"frequency_cm-1": 140, "symmetry": "B1g", "relative_intensity": null, "raman_active": true, "kinetic_energy": "O 96%", "motion": "turns SeO₃ groups"}, {"frequency_cm-1": 142, "symmetry": "B2u (∥ b)", "relative_intensity": 0, "raman_active": false, "kinetic_energy": "O 61%, Na 17%, Se 16%", "motion": "turns SeO₃ groups"}, {"frequency_cm-1": 142, "symmetry": "B2g", "relative_intensity": null, "raman_active": true, "kinetic_energy": "Se 66%, O 29%", "motion": "shifts SeO₃ groups"}, {"frequency_cm-1": 143, "symmetry": "B3u (∥ a)", "relative_intensity": 0, "raman_active": false, "kinetic_energy": "Se 63%, O 23%", "motion": "shifts SeO₃ groups"}, {"frequency_cm-1": 152, "symmetry": "Au", "relative_intensity": null, "raman_active": false, "kinetic_energy": "O 80%", "motion": "turns SeO₃ groups"}, {"frequency_cm-1": 154, "symmetry": "Ag", "relative_intensity": null, "raman_active": true, "kinetic_energy": "O 40%, Se 36%, Na 20%"}, {"frequency_cm-1": 160, "symmetry": "B2g", "relative_intensity": null, "raman_active": true, "kinetic_energy": "Na 62%, O 28%"}, {"frequency_cm-1": 161, "symmetry": "B1u (∥ c)", "relative_intensity": 0, "raman_active": false, "kinetic_energy": "Na 42%, O 36%, Mg 19%"}, {"frequency_cm-1": 161, "symmetry": "B3u (∥ a)", "relative_intensity": 0, "raman_active": false, "kinetic_energy": "Na 41%, Se 30%, O 24%"}, {"frequency_cm-1": 166, "symmetry": "B3g", "relative_intensity": null, "raman_active": true, "kinetic_energy": "O 53%, Na 41%"}, {"frequency_cm-1": 167, "symmetry": "B2u (∥ b)", "relative_intensity": 1, "raman_active": false, "kinetic_energy": "O 54%, Mg 41%"}, {"frequency_cm-1": 167, "symmetry": "B2u (∥ b)", "relative_intensity": 2, "raman_active": false, "kinetic_energy": "O 48%, Na 37%"}, {"frequency_cm-1": 173, "symmetry": "Au", "relative_intensity": null, "raman_active": false, "kinetic_energy": "O 44%, Mg 26%, Se 15%"}, {"frequency_cm-1": 178, "symmetry": "B3u (∥ a)", "relative_intensity": 6, "raman_active": false, "kinetic_energy": "Na 39%, O 31%, Se 24%"}, {"frequency_cm-1": 179, "symmetry": "B2g", "relative_intensity": null, "raman_active": true, "kinetic_energy": "Se 69%, O 18%", "motion": "shifts SeO₃ groups"}, {"frequency_cm-1": 186, "symmetry": "Ag", "relative_intensity": null, "raman_active": true, "kinetic_energy": "Se 62%, O 19%, Na 17%", "motion": "shifts SeO₃ groups"}, {"frequency_cm-1": 192, "symmetry": "B2g", "relative_intensity": null, "raman_active": true, "kinetic_energy": "Na 43%, O 29%, Se 21%"}, {"frequency_cm-1": 201, "symmetry": "B1u (∥ c)", "relative_intensity": 5, "raman_active": false, "kinetic_energy": "Na 58%, Se 17%"}, {"frequency_cm-1": 207, "symmetry": "Au", "relative_intensity": null, "raman_active": false, "kinetic_energy": "Mg 59%, O 32%"}, {"frequency_cm-1": 209, "symmetry": "Ag", "relative_intensity": null, "raman_active": true, "kinetic_energy": "Na 74%, O 20%"}, {"frequency_cm-1": 213, "symmetry": "B1g", "relative_intensity": null, "raman_active": true, "kinetic_energy": "O 79%", "motion": "turns SeO₃ groups"}, {"frequency_cm-1": 218, "symmetry": "B2u (∥ b)", "relative_intensity": 0, "raman_active": false, "kinetic_energy": "Mg 49%, O 40%"}, {"frequency_cm-1": 220, "symmetry": "B3g", "relative_intensity": null, "raman_active": true, "kinetic_energy": "O 80%", "motion": "turns SeO₃ groups"}, {"frequency_cm-1": 222, "symmetry": "B1u (∥ c)", "relative_intensity": 1, "raman_active": false, "kinetic_energy": "O 38%, Mg 28%, Na 22%"}, {"frequency_cm-1": 222, "symmetry": "B2u (∥ b)", "relative_intensity": 7, "raman_active": false, "kinetic_energy": "O 49%, Mg 43%"}, {"frequency_cm-1": 229, "symmetry": "B3u (∥ a)", "relative_intensity": 0, "raman_active": false, "kinetic_energy": "O 30%, Na 27%, Mg 22%"}, {"frequency_cm-1": 230, "symmetry": "Au", "relative_intensity": null, "raman_active": false, "kinetic_energy": "Mg 61%, O 29%"}, {"frequency_cm-1": 236, "symmetry": "B1u (∥ c)", "relative_intensity": 0, "raman_active": false, "kinetic_energy": "O 66%", "motion": "turns SeO₃ groups"}, {"frequency_cm-1": 245, "symmetry": "B2g", "relative_intensity": null, "raman_active": true, "kinetic_energy": "O 43%, Na 28%"}, {"frequency_cm-1": 245, "symmetry": "B3u (∥ a)", "relative_intensity": 0, "raman_active": false, "kinetic_energy": "O 40%, Na 29%, Se 17%"}, {"frequency_cm-1": 247, "symmetry": "B2u (∥ b)", "relative_intensity": 0, "raman_active": false, "kinetic_energy": "O 58%, Mg 26%"}, {"frequency_cm-1": 249, "symmetry": "B3g", "relative_intensity": null, "raman_active": true, "kinetic_energy": "O 40%, Mg 35%, Na 24%"}, {"frequency_cm-1": 250, "symmetry": "B1u (∥ c)", "relative_intensity": 0, "raman_active": false, "kinetic_energy": "O 50%, Na 30%"}, {"frequency_cm-1": 252, "symmetry": "Ag", "relative_intensity": null, "raman_active": true, "kinetic_energy": "O 37%, Na 34%, Mg 18%"}, {"frequency_cm-1": 255, "symmetry": "Ag", "relative_intensity": null, "raman_active": true, "kinetic_energy": "O 76%"}, {"frequency_cm-1": 255, "symmetry": "B2g", "relative_intensity": null, "raman_active": true, "kinetic_energy": "O 52%, Mg 32%"}, {"frequency_cm-1": 261, "symmetry": "Au", "relative_intensity": null, "raman_active": false, "kinetic_energy": "O 77%", "motion": "turns SeO₃ groups"}, {"frequency_cm-1": 264, "symmetry": "B1g", "relative_intensity": null, "raman_active": true, "kinetic_energy": "O 37%, Mg 32%, Na 30%"}, {"frequency_cm-1": 265, "symmetry": "B2u (∥ b)", "relative_intensity": 4, "raman_active": false, "kinetic_energy": "O 47%, Mg 25%, Na 19%"}, {"frequency_cm-1": 267, "symmetry": "B3g", "relative_intensity": null, "raman_active": true, "kinetic_energy": "O 65%, Mg 25%"}, {"frequency_cm-1": 270, "symmetry": "B1g", "relative_intensity": null, "raman_active": true, "kinetic_energy": "O 67%, Mg 21%", "motion": "turns SeO₃ groups"}, {"frequency_cm-1": 271, "symmetry": "Ag", "relative_intensity": null, "raman_active": true, "kinetic_energy": "O 54%, Mg 35%"}, {"frequency_cm-1": 278, "symmetry": "Au", "relative_intensity": null, "raman_active": false, "kinetic_energy": "O 48%, Na 26%, Mg 19%"}, {"frequency_cm-1": 281, "symmetry": "B3u (∥ a)", "relative_intensity": 0, "raman_active": false, "kinetic_energy": "Mg 54%, O 37%"}, {"frequency_cm-1": 294, "symmetry": "Au", "relative_intensity": null, "raman_active": false, "kinetic_energy": "Mg 64%, O 35%", "motion": "stretches Mg–O"}, {"frequency_cm-1": 297, "symmetry": "B2g", "relative_intensity": null, "raman_active": true, "kinetic_energy": "O 54%, Mg 28%"}, {"frequency_cm-1": 300, "symmetry": "B2u (∥ b)", "relative_intensity": 23, "raman_active": false, "kinetic_energy": "Mg 59%, O 40%", "motion": "stretches Mg–O"}, {"frequency_cm-1": 302, "symmetry": "B1u (∥ c)", "relative_intensity": 7, "raman_active": false, "kinetic_energy": "Mg 60%, O 25%", "motion": "stretches Mg–O"}, {"frequency_cm-1": 304, "symmetry": "B3u (∥ a)", "relative_intensity": 2, "raman_active": false, "kinetic_energy": "O 66%"}, {"frequency_cm-1": 317, "symmetry": "B3u (∥ a)", "relative_intensity": 26, "raman_active": false, "kinetic_energy": "Mg 59%, O 33%", "motion": "stretches Mg–O"}, {"frequency_cm-1": 324, "symmetry": "B1g", "relative_intensity": null, "raman_active": true, "kinetic_energy": "O 83%, Mg 16%", "motion": "turns SeO₃ groups"}, {"frequency_cm-1": 325, "symmetry": "B3g", "relative_intensity": null, "raman_active": true, "kinetic_energy": "O 87%", "motion": "turns SeO₃ groups"}, {"frequency_cm-1": 325, "symmetry": "B1u (∥ c)", "relative_intensity": 2, "raman_active": false, "kinetic_energy": "Mg 52%, O 40%", "motion": "stretches Mg–O"}, {"frequency_cm-1": 335, "symmetry": "B2g", "relative_intensity": null, "raman_active": true, "kinetic_energy": "O 66%, Mg 23%", "motion": "stretches Mg–O"}, {"frequency_cm-1": 336, "symmetry": "Ag", "relative_intensity": null, "raman_active": true, "kinetic_energy": "Mg 72%, O 20%", "motion": "stretches Mg–O"}, {"frequency_cm-1": 345, "symmetry": "B3u (∥ a)", "relative_intensity": 0, "raman_active": false, "kinetic_energy": "Mg 70%, O 20%"}, {"frequency_cm-1": 355, "symmetry": "B2u (∥ b)", "relative_intensity": 0, "raman_active": false, "kinetic_energy": "O 84%", "motion": "stretches Mg–O"}, {"frequency_cm-1": 356, "symmetry": "B1g", "relative_intensity": null, "raman_active": true, "kinetic_energy": "O 84%", "motion": "bends SeO₃ groups"}, {"frequency_cm-1": 357, "symmetry": "Au", "relative_intensity": null, "raman_active": false, "kinetic_energy": "O 82%, Mg 16%", "motion": "stretches Mg–O"}, {"frequency_cm-1": 359, "symmetry": "B1u (∥ c)", "relative_intensity": 0, "raman_active": false, "kinetic_energy": "Mg 66%, O 29%", "motion": "stretches Mg–O"}, {"frequency_cm-1": 361, "symmetry": "B3g", "relative_intensity": null, "raman_active": true, "kinetic_energy": "O 79%", "motion": "stretches Mg–O"}, {"frequency_cm-1": 365, "symmetry": "Ag", "relative_intensity": null, "raman_active": true, "kinetic_energy": "O 88%", "motion": "stretches Mg–O"}, {"frequency_cm-1": 367, "symmetry": "B2u (∥ b)", "relative_intensity": 0, "raman_active": false, "kinetic_energy": "O 46%, Mg 42%", "motion": "stretches Mg–O"}, {"frequency_cm-1": 367, "symmetry": "Au", "relative_intensity": null, "raman_active": false, "kinetic_energy": "O 46%, Mg 42%", "motion": "stretches Mg–O"}, {"frequency_cm-1": 370, "symmetry": "B3u (∥ a)", "relative_intensity": 20, "raman_active": false, "kinetic_energy": "Mg 56%, O 41%", "motion": "stretches Mg–O"}, {"frequency_cm-1": 373, "symmetry": "B2g", "relative_intensity": null, "raman_active": true, "kinetic_energy": "O 84%", "motion": "bends SeO₃ groups"}, {"frequency_cm-1": 373, "symmetry": "B3g", "relative_intensity": null, "raman_active": true, "kinetic_energy": "O 88%", "motion": "bends SeO₃ groups"}, {"frequency_cm-1": 382, "symmetry": "B1g", "relative_intensity": null, "raman_active": true, "kinetic_energy": "O 86%", "motion": "bends SeO₃ groups"}, {"frequency_cm-1": 385, "symmetry": "B1u (∥ c)", "relative_intensity": 1, "raman_active": false, "kinetic_energy": "O 50%, Mg 44%", "motion": "stretches Mg–O"}, {"frequency_cm-1": 393, "symmetry": "Ag", "relative_intensity": null, "raman_active": true, "kinetic_energy": "O 91%", "motion": "shifts OH groups"}, {"frequency_cm-1": 398, "symmetry": "B2g", "relative_intensity": null, "raman_active": true, "kinetic_energy": "O 53%, Mg 34%", "motion": "stretches Mg–O"}, {"frequency_cm-1": 408, "symmetry": "B1u (∥ c)", "relative_intensity": 43, "raman_active": false, "kinetic_energy": "O 50%, Mg 47%", "motion": "stretches Mg–O"}, {"frequency_cm-1": 411, "symmetry": "B3u (∥ a)", "relative_intensity": 5, "raman_active": false, "kinetic_energy": "O 53%, Mg 43%", "motion": "stretches Mg–O"}, {"frequency_cm-1": 415, "symmetry": "B3g", "relative_intensity": null, "raman_active": true, "kinetic_energy": "O 79%", "motion": "bends SeO₃ groups"}, {"frequency_cm-1": 415, "symmetry": "B1g", "relative_intensity": null, "raman_active": true, "kinetic_energy": "O 80%", "motion": "bends SeO₃ groups"}, {"frequency_cm-1": 423, "symmetry": "B2u (∥ b)", "relative_intensity": 29, "raman_active": false, "kinetic_energy": "O 76%, Mg 15%", "motion": "bends SeO₃ groups"}, {"frequency_cm-1": 424, "symmetry": "Au", "relative_intensity": null, "raman_active": false, "kinetic_energy": "O 78%", "motion": "bends SeO₃ groups"}, {"frequency_cm-1": 439, "symmetry": "B2g", "relative_intensity": null, "raman_active": true, "kinetic_energy": "O 68%, Mg 25%", "motion": "stretches Mg–O"}, {"frequency_cm-1": 444, "symmetry": "Ag", "relative_intensity": null, "raman_active": true, "kinetic_energy": "O 67%, Mg 26%", "motion": "stretches Mg–O"}, {"frequency_cm-1": 448, "symmetry": "B1u (∥ c)", "relative_intensity": 2, "raman_active": false, "kinetic_energy": "O 87%", "motion": "bends SeO₃ groups"}, {"frequency_cm-1": 449, "symmetry": "B3u (∥ a)", "relative_intensity": 8, "raman_active": false, "kinetic_energy": "O 84%", "motion": "bends SeO₃ groups"}, {"frequency_cm-1": 453, "symmetry": "Ag", "relative_intensity": null, "raman_active": true, "kinetic_energy": "O 79%", "motion": "bends SeO₃ groups"}, {"frequency_cm-1": 466, "symmetry": "B2u (∥ b)", "relative_intensity": 12, "raman_active": false, "kinetic_energy": "O 47%, Mg 47%", "motion": "stretches Mg–O"}, {"frequency_cm-1": 466, "symmetry": "Au", "relative_intensity": null, "raman_active": false, "kinetic_energy": "O 48%, Mg 47%", "motion": "stretches Mg–O"}, {"frequency_cm-1": 470, "symmetry": "B3u (∥ a)", "relative_intensity": 0, "raman_active": false, "kinetic_energy": "O 68%, Mg 26%", "motion": "bends SeO₃ groups"}, {"frequency_cm-1": 473, "symmetry": "B2g", "relative_intensity": null, "raman_active": true, "kinetic_energy": "O 85%", "motion": "bends SeO₃ groups"}, {"frequency_cm-1": 477, "symmetry": "B1u (∥ c)", "relative_intensity": 9, "raman_active": false, "kinetic_energy": "O 74%, Mg 20%", "motion": "bends SeO₃ groups"}, {"frequency_cm-1": 485, "symmetry": "B3u (∥ a)", "relative_intensity": 24, "raman_active": false, "kinetic_energy": "O 78%, Se 18%", "motion": "bends SeO₃ groups"}, {"frequency_cm-1": 490, "symmetry": "Ag", "relative_intensity": null, "raman_active": true, "kinetic_energy": "O 81%, Se 18%", "motion": "bends SeO₃ groups"}, {"frequency_cm-1": 491, "symmetry": "B1u (∥ c)", "relative_intensity": 10, "raman_active": false, "kinetic_energy": "O 73%, Se 18%", "motion": "bends SeO₃ groups"}, {"frequency_cm-1": 509, "symmetry": "B1u (∥ c)", "relative_intensity": 7, "raman_active": false, "kinetic_energy": "O 57%, Mg 32%", "motion": "bends SeO₃ groups"}, {"frequency_cm-1": 512, "symmetry": "Ag", "relative_intensity": null, "raman_active": true, "kinetic_energy": "O 87%", "motion": "bends SeO₃ groups"}, {"frequency_cm-1": 514, "symmetry": "B2g", "relative_intensity": null, "raman_active": true, "kinetic_energy": "O 82%", "motion": "bends SeO₃ groups"}, {"frequency_cm-1": 515, "symmetry": "B3u (∥ a)", "relative_intensity": 1, "raman_active": false, "kinetic_energy": "O 71%", "motion": "bends SeO₃ groups"}, {"frequency_cm-1": 521, "symmetry": "B2g", "relative_intensity": null, "raman_active": true, "kinetic_energy": "O 85%", "motion": "bends SeO₃ groups"}, {"frequency_cm-1": 539, "symmetry": "B3u (∥ a)", "relative_intensity": 8, "raman_active": false, "kinetic_energy": "Mg 58%, O 40%", "motion": "stretches Mg–O"}, {"frequency_cm-1": 551, "symmetry": "B1u (∥ c)", "relative_intensity": 4, "raman_active": false, "kinetic_energy": "Mg 51%, O 45%", "motion": "stretches Mg–O"}, {"frequency_cm-1": 602, "symmetry": "B1g", "relative_intensity": null, "raman_active": true, "kinetic_energy": "H 72%, O 27%", "motion": "turns OH groups"}, {"frequency_cm-1": 606, "symmetry": "Au", "relative_intensity": null, "raman_active": false, "kinetic_energy": "H 70%, O 27%", "motion": "turns OH groups"}, {"frequency_cm-1": 607, "symmetry": "B3g", "relative_intensity": null, "raman_active": true, "kinetic_energy": "H 75%, O 25%", "motion": "turns OH groups"}, {"frequency_cm-1": 612, "symmetry": "B2u (∥ b)", "relative_intensity": 21, "raman_active": false, "kinetic_energy": "H 73%, O 24%", "motion": "turns OH groups"}, {"frequency_cm-1": 714, "symmetry": "Ag", "relative_intensity": null, "raman_active": true, "kinetic_energy": "O 83%, Se 16%", "motion": "stretches Se–O antisymmetrically"}, {"frequency_cm-1": 715, "symmetry": "B1u (∥ c)", "relative_intensity": 13, "raman_active": false, "kinetic_energy": "O 77%", "motion": "stretches Se–O antisymmetrically"}, {"frequency_cm-1": 719, "symmetry": "B2u (∥ b)", "relative_intensity": 100, "raman_active": false, "kinetic_energy": "O 84%, Se 16%", "motion": "stretches Se–O antisymmetrically"}, {"frequency_cm-1": 724, "symmetry": "B3u (∥ a)", "relative_intensity": 28, "raman_active": false, "kinetic_energy": "O 83%, Se 16%", "motion": "stretches Se–O antisymmetrically"}, {"frequency_cm-1": 729, "symmetry": "B2g", "relative_intensity": null, "raman_active": true, "kinetic_energy": "O 79%", "motion": "stretches Se–O antisymmetrically"}, {"frequency_cm-1": 730, "symmetry": "Au", "relative_intensity": null, "raman_active": false, "kinetic_energy": "O 82%, Se 16%", "motion": "stretches Se–O antisymmetrically"}, {"frequency_cm-1": 731, "symmetry": "B1g", "relative_intensity": null, "raman_active": true, "kinetic_energy": "O 81%, Se 16%", "motion": "stretches Se–O antisymmetrically"}, {"frequency_cm-1": 733, "symmetry": "B3g", "relative_intensity": null, "raman_active": true, "kinetic_energy": "O 82%, Se 17%", "motion": "stretches Se–O antisymmetrically"}, {"frequency_cm-1": 746, "symmetry": "B3g", "relative_intensity": null, "raman_active": true, "kinetic_energy": "O 80%, Se 17%", "motion": "stretches Se–O antisymmetrically"}, {"frequency_cm-1": 753, "symmetry": "B2u (∥ b)", "relative_intensity": 0, "raman_active": false, "kinetic_energy": "O 77%, Se 17%", "motion": "stretches Se–O antisymmetrically"}, {"frequency_cm-1": 755, "symmetry": "Au", "relative_intensity": null, "raman_active": false, "kinetic_energy": "O 74%, Se 17%", "motion": "stretches Se–O antisymmetrically"}, {"frequency_cm-1": 762, "symmetry": "B1g", "relative_intensity": null, "raman_active": true, "kinetic_energy": "O 77%, Se 17%", "motion": "stretches Se–O antisymmetrically"}, {"frequency_cm-1": 768, "symmetry": "Ag", "relative_intensity": null, "raman_active": true, "kinetic_energy": "H 58%, O 35%", "motion": "turns OH groups"}, {"frequency_cm-1": 771, "symmetry": "B1u (∥ c)", "relative_intensity": 53, "raman_active": false, "kinetic_energy": "O 71%, H 17%", "motion": "stretches Se–O"}, {"frequency_cm-1": 776, "symmetry": "B3u (∥ a)", "relative_intensity": 0, "raman_active": false, "kinetic_energy": "O 63%, H 25%", "motion": "stretches Se–O antisymmetrically"}, {"frequency_cm-1": 779, "symmetry": "Ag", "relative_intensity": null, "raman_active": true, "kinetic_energy": "O 56%, H 34%", "motion": "stretches Se–O antisymmetrically"}, {"frequency_cm-1": 779, "symmetry": "B1u (∥ c)", "relative_intensity": 0, "raman_active": false, "kinetic_energy": "H 66%, O 29%", "motion": "turns OH groups"}, {"frequency_cm-1": 779, "symmetry": "B2g", "relative_intensity": null, "raman_active": true, "kinetic_energy": "O 75%", "motion": "stretches Se–O antisymmetrically"}, {"frequency_cm-1": 786, "symmetry": "B3u (∥ a)", "relative_intensity": 1, "raman_active": false, "kinetic_energy": "H 62%, O 32%", "motion": "turns OH groups"}, {"frequency_cm-1": 787, "symmetry": "B2g", "relative_intensity": null, "raman_active": true, "kinetic_energy": "H 66%, O 28%", "motion": "turns OH groups"}, {"frequency_cm-1": 807, "symmetry": "B3u (∥ a)", "relative_intensity": 20, "raman_active": false, "kinetic_energy": "O 85%", "motion": "stretches Se–O symmetrically"}, {"frequency_cm-1": 807, "symmetry": "Ag", "relative_intensity": null, "raman_active": true, "kinetic_energy": "O 87%", "motion": "stretches Se–O symmetrically"}, {"frequency_cm-1": 815, "symmetry": "B1u (∥ c)", "relative_intensity": 1, "raman_active": false, "kinetic_energy": "O 88%", "motion": "stretches Se–O"}, {"frequency_cm-1": 823, "symmetry": "B2g", "relative_intensity": null, "raman_active": true, "kinetic_energy": "O 81%", "motion": "stretches Se–O"}, {"frequency_cm-1": 831, "symmetry": "Ag", "relative_intensity": null, "raman_active": true, "kinetic_energy": "O 90%", "motion": "stretches Se–O symmetrically"}, {"frequency_cm-1": 833, "symmetry": "B2g", "relative_intensity": null, "raman_active": true, "kinetic_energy": "O 89%", "motion": "stretches Se–O symmetrically"}, {"frequency_cm-1": 839, "symmetry": "B3u (∥ a)", "relative_intensity": 4, "raman_active": false, "kinetic_energy": "O 89%", "motion": "stretches Se–O symmetrically"}, {"frequency_cm-1": 848, "symmetry": "B1u (∥ c)", "relative_intensity": 0, "raman_active": false, "kinetic_energy": "O 86%", "motion": "stretches Se–O"}, {"frequency_cm-1": 3802, "symmetry": "B1u (∥ c)", "relative_intensity": 5, "raman_active": false, "kinetic_energy": "H 94%", "motion": "stretches O–H"}, {"frequency_cm-1": 3802, "symmetry": "Ag", "relative_intensity": null, "raman_active": true, "kinetic_energy": "H 94%", "motion": "stretches O–H"}, {"frequency_cm-1": 3803, "symmetry": "B3u (∥ a)", "relative_intensity": 7, "raman_active": false, "kinetic_energy": "H 94%", "motion": "stretches O–H"}, {"frequency_cm-1": 3804, "symmetry": "B2g", "relative_intensity": null, "raman_active": true, "kinetic_energy": "H 94%", "motion": "stretches O–H"}]}, "structure": {"cell": {"a": 13.232, "b": 6.049, "c": 8.265}, "sites": [["Na", "4c", 0.2502, 0.25, 0.3737], ["Mg", "4a", 0, 0, 0], ["Mg", "4c", 0.1131, 0.25, 0.7162], ["H", "4c", 0.1599, 0.25, 0.0328], ["Se", "4c", 0.3287, 0.25, 0.7269], ["Se", "4c", 0.4724, 0.25, 0.1199], ["O", "4c", 0.0871, 0.25, 0.47], ["O", "4c", 0.1001, 0.25, 0.9665], ["O", "4c", 0.3927, 0.25, 0.5446], ["O", "8d", 0.0182, 0.5303, 0.7494], ["O", "8d", 0.244, 0.0422, 0.697]], "relaxed_in": "r²SCAN", "starting_structure": "a calculated one from the Materials Project"}, "ground_state": {"method": "r²SCAN", "program": "dft", "energy_above_hull_meV_per_atom": 0, "magnetic_order": "none"}, "notes_on_the_results": {"notes": ["The Born charges, as means over directions and each element's atoms, are 1.10 for Na, 2.15 for Mg, 0.40 for H, 2.40 for Se and −1.52 for O. A line's dipole needn't follow from the mean Born charges, since their principal values run from 1.53 to 3.18 for Se and from −2.67 to −0.89 for O."]}, "run_times": {"this_property": ["r²SCAN DFPT Γ-point phonons, permittivity and Born charges with their ground state (52 atoms, 18 k-points, further k-points of its own for the field's response): 1.8 min on 16 vCPUs (AMD EPYC)."]}}